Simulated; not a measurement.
{"formula": "Au3TiTe4", "space_group": "P-43m", "property": "electric field gradients and quadrupole couplings", "method": {"name": "r²SCAN+rVV10", "program": "dft", "known_error": "These runs use's own PAW data, which differ from the ground state's."}, "notes": ["The gradients are for atoms at rest. Vzz is the tensor's principal value of largest size. A coupling is the size of eQVzz/h, for the isotope's tabulated quadrupole moment Q (Stone, IAEA, INDC(NDS)-0833, 2021).", "Spin–orbit coupling is left out, which can move the gradients at and beside Au and Te. In our tests it moved some heavy elements' by next to nothing, and Bi's in Bi₂Se₃ by over half."], "caution": "Some of these results are doubtful; see the notes after them.", "structure": {"cell": {"a": 6.136}, "sites": [["Au", "3c", 0, 0.5, 0.5], ["Ti", "1b", 0.5, 0.5, 0.5], ["Te", "4e", 0.241, 0.241, 0.241]], "relaxed_in": "r²SCAN+rVV10", "starting_structure": "a calculated one from the Alexandria database"}, "values": {"sites": {"Au": {"Vzz_1e21_V_per_m2": -8.69, "asymmetry": 0.0, "Vzz_axis": "along ⟨100⟩", "isotope": "197Au", "quadrupole_coupling_size_MHz": 115, "highest_NQR_line_MHz": 57.5}, "Ti": {"Vzz_1e21_V_per_m2": 0.0}, "Te": {"Vzz_1e21_V_per_m2": -20.3, "asymmetry": 0.0}}}, "ground_state": {"method": "r²SCAN+rVV10", "program": "dft", "energy_above_hull_meV_per_atom": 60, "magnetic_order": "none"}, "notes_on_the_results": {"notes": ["Among the atoms of Au, Vzz lies along 3 different directions.", "By Löwdin's projections in the DFT code, Au's d orbitals hold 9.68 electrons, and dxy + dx²−y² − (dxz + dyz)/2 − dz² is +0.01, with z along the axis of Vzz. These counts move charge from anions to cations, so they compare only between sites with like neighbours, and to about 0.03 electron. A positive imbalance makes Vzz more positive, but uneven p orbitals, which aren't counted, often outweigh it.", "The gradient at Au is less sure than the known error says. Those of linear gold(I) were 11 to 38% too small, and those of square-planar gold(III) up to 1.9 mm/s off, most of all where the measured one is near zero.", "At Te, a coarser mesh of k-points may change the gradient by up to a quarter, or by 0.04 × 10²¹ V/m² where it is small."]}, "run_times": {"this_property": ["r²SCAN+rVV10 single point with electric field gradients (8 atoms, 2,048 k-points): 72 s on 4 vCPUs (Intel Xeon).", "r²SCAN+rVV10 single point with electric field gradients on a coarser k-mesh as a check (8 atoms, 864 k-points): 46 s on 4 vCPUs (Intel Xeon).", "r²SCAN+rVV10 single point (8 atoms, 500 k-points): 30 s on 4 vCPUs (AMD EPYC).", "Together these used 9.9 vCPU-minutes."]}}